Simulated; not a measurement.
{"formula": "Ga7AlAs8", "space_group": "F-43m", "property": "point defect", "of": {"defect": "interstitial As"}, "method": {"name": "HSE06 supercell at one k-point, with the atoms relaxed from where r²SCAN left them after a search in PBEsol, and corrected for its size, with r²SCAN's changes of energy in a larger supercell of 128 atoms", "program": "VASP 6.6.1, with our DFT code for the band gap and the permittivities, and pydefect 0.10.1 for the correction", "known_error": "This sort of defect wasn't checked systematically, but donors' levels deeper than 0.1 eV were 0.3 eV from measured ones on average, and anion vacancies' 0.5 eV; those tests had no larger supercell and no relaxation in the hybrid."}, "notes": ["Each charge's spin was chosen in PBEsol, at a k-point that splits degenerate levels, so a higher one may be the true one. Only its likeliest places were calculated, so a lower one may have been missed. Only the nearest neighbours are listed, so longer bonds may be left out."], "caution": "Some of these results are doubtful; see the notes after them.", "values": {"host_band_gap_eV": 1.46, "stable_charges": [1, 0, -1], "transition_levels": [{"charges": "+1/0", "above_valence_band_eV": 0.85, "below_conduction_band_eV": 0.61}, {"charges": "0/-1", "above_valence_band_eV": 0.97, "below_conduction_band_eV": 0.49}], "capture_of_a_carrier": {"charge_before": 0, "captures": "hole", "zero_phonon_line_eV": 0.85, "relaxation_energy_eV": 0.53, "mean_phonon_energy_meV": null, "huang_rhys_factor": null, "classical_barrier_to_nonradiative_capture_eV": null, "emission_peak_if_radiative_eV": null, "emission_width_at_300_K_eV": null}}, "structure": {"cell": {"a": 11.337}, "sites": [["Ga", "4a", 0, 0, 0], ["Ga", "24g", 0.0002, 0.25, 0.25], ["Al", "4b", 0.5, 0.5, 0.5], ["As", "16e", 0.3751, 0.3751, 0.3751], ["As", "16e", 0.875, 0.875, 0.875]], "relaxed_in": "r²SCAN", "starting_structure": "an ordered model of a disordered alloy, made by putting other elements into a structure from the Materials Project or the Crystallography Open Database and relaxing it with the learned potential PET-OMat"}, "ground_state": {"method": "r²SCAN", "program": "our DFT code", "energy_above_hull_meV_per_atom": 1, "magnetic_order": "none"}, "notes_on_the_results": {"notes": ["Charges from +1 to −3 were calculated, in a supercell of 64 atoms whose images lie 11.3 Å apart. There, at one mean-value k-point, away from Γ, VASP relaxed 42 defect structures with PBEsol, and then, with r²SCAN, the best at each charge that the defect held. A relaxation stops, often at its first step in the second functional, once it is predicted to gain under 4 meV more in the first or 8 meV in the second, and that gain is counted. One that runs out of steps may have up to 50 meV left. The size correction (after Kumagai and Oba) uses a static permittivity of 13.1.", "VASP then relaxed the perfect cell and five of the defect's structures in HSE06, on the same lattice. The perfect cell's atoms hardly moved. The valence-band top is the perfect cell's highest level, moved by r²SCAN's step from its k-point to the true top, and the gap of 1.5 eV is HSE06's by our DFT code.", "With r²SCAN, VASP also relaxed the states that are stable or nearly so in a larger supercell, of 128 atoms whose images lie 16.0 Å apart, and corrected them likewise. That changed their energies by −0.06 eV at +1, +0.13 eV at 0 and +0.20 eV at −1. HSE06 wasn't run in that cell, and its energies at those charges are given the same changes. A still larger cell might move a level by up to as much again, either way.", "As the Fermi level rises through the gap, the defect's charge goes from +1 to 0, then −1. (+1/0) lies 0.85 eV above the valence-band top and 0.61 eV below the conduction-band bottom. (0/−1) lies 0.97 eV above the valence-band top and 0.49 eV below the conduction-band bottom.", "Counting from the valence-band top, the study from r²SCAN's energies, in the same gap, has (+1/0) at 0.71 eV; (0/−1) at 0.91 eV.", "At a charge of −1, it has 2 Ga at 2.32 to 2.57 Å, 1 Al at 2.50 Å and 1 As at 2.51 Å, and one As atom has moved 1.3 Å away from it. At a charge of 0, with one unpaired electron and 60% of the atoms' spin on two As, it has 2 Ga at 2.36 to 2.64 Å, 1 As at 2.41 Å and 1 Al at 2.58 Å, and one As atom has moved 1.3 Å away from it. At a charge of +1, it has 1 Ga at 2.30 Å and 2 As at 2.39 to 2.48 Å, and one Ga atom has moved 0.9 Å away from it.", "The defect's own relaxation in HSE06 gained 0.02 eV at +1, 0.01 eV at 0, 0.01 eV at −1, 0.01 eV at −2 and 0.02 eV at −3.", "At a charge of 0 the defect can capture a hole from the valence-band top, which frees 0.85 eV. The atoms then rearrange, by 35.7 amu^½ Å in mass-weighted distance, and give 0.53 eV to phonons, so the emission peaks at 0.32 eV. Of that relaxation, 0.03 eV is the correction for the cell's size, mostly for the ions' polarisation beyond it. The motion and its forces are only those within the cell. An atom moves by 1.5 Å or more, so that distance is too long if a like site lies nearer. By the forces that set off that motion, the phonons' mean energy is 15 meV, and so the Huang–Rhys factor is 36. That makes the band 0.21 eV wide at half its height in the cold, and 0.40 eV at 300 K. The two states' parabolas cross 0.05 eV up, which is the classical barrier to capture without light. Any error in HSE06's gap passes into these energies. One pair of parabolas doesn't describe so long a move, so the phonons' energy, the Huang–Rhys factor and the barrier can't be trusted. By these energies so much of what the capture frees goes to phonons that it would hardly give light, so its peak and width are only for information. In our one test, HSE06 put the emission of C in GaN 0.6 eV too low.", "The charge 0 is stable by only 0.06 eV, which is within this method's error, so it may not be stable at all.", "The remaining notes are on the crystal's structure and ground state.", "At its size, the gap in r²SCAN is typically 20 to 40% too narrow, by our tests, and can be under half the real one."]}, "run_times": {"this_property": ["Our DFT code, r²SCAN single point (16 atoms, 3×3×3 k-mesh): 10 s on 4 vCPUs (AMD EPYC).", "Our DFT code, HSE06 single point (16 atoms, 4×4×4 k-mesh): 46 s on 16 vCPUs (AMD EPYC).", "Our DFT code, r²SCAN single point with band energies (16 atoms, 4×4×4 k-mesh, bands at 4 k-points): 15 s on 4 vCPUs (AMD EPYC).", "Our DFT code, r²SCAN DFPT Γ-point phonons, permittivity and Born charges with their ground state (16 atoms, 4×4×4 k-mesh, 7×7×7 k-mesh for the density and further k-points of its own for the field's response): 89 s on 16 vCPUs (AMD EPYC).", "pydefect, finite-size charge corrections, 51 runs: 1 to 4 s each on 4 vCPUs, summing to 1.9 min.", "Its runs, timed or not, include those on the perfect crystal, and the semilocal search for the defect's structures."]}}